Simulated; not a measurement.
{"formula": "Rb3PdH5", "space_group": "P4/mbm", "property": "phonon spectrum", "method": {"name": "harmonic phonons by finite displacements in r²SCAN", "program": "The DFT code for the forces and phonopy 4.13 for the interpolation, with our own scripts for the force constants and sums", "known_error": "In our tests of r²SCAN on insulators without moments, the highest optical frequency at Γ, without any longitudinal shift, was typically 1.3% from the measured one (91 crystals) and the entropy at 298 K 1.2% (62), with nine in ten within about 6 and 4%, but one soft polar mode was 30% too low."}, "notes": ["The force constants are from frozen waves at 6 distinct wavevectors, on a superlattice that is at least 12 Å across.", "The LO–TO splitting is from Born charges and ε∞ found by perturbation theory with r²SCAN.", "The sums over the modes are given whether or not the crystal survives to each temperature, and leave out anharmonicity and thermal expansion.", "An instability between the calculated wavevectors could be missed, as could a weak one to a uniform strain.", "The Debye temperature is that of a Debye spectrum with the same mean frequency, and can lie far from the usual one, which rests on the sound waves.", "The dispersion's lines are in the reciprocal axes of the conventional cell, and run from Γ up to the wave that doubles the primitive cell. A point with * is interpolated, which is least sure for the lowest branches, and can make a real mode imaginary. At ζ = 0 the longitudinal modes have their shift for that direction.", "The remaining notes are on the crystal's structure and ground state.", "The gap in r²SCAN is typically 20 to 30% too narrow, by our tests."], "structure": {"cell": {"a": 7.727, "c": 6.024}, "sites": [["Rb", "2a", 0, 0, 0], ["Rb", "4h", 0.1841, 0.6841, 0.5], ["Pd", "2d", 0, 0.5, 0], ["H", "2b", 0, 0, 0.5], ["H", "8k", 0.3922, 0.8922, 0.1911]], "relaxed_in": "r²SCAN", "starting_structure": "a measured one, of the deuterated compound, from the Crystallography Open Database"}, "values": {"has_imaginary_modes": false, "highest_frequency_cm-1": 1894, "optical_frequencies_at_gamma_cm-1": [40, 40, 44, 44, 47, 52, 52, 68, 68, 68, 72, 73, 76, 81, 81, 86, 95, 96, 96, 99, 100, 294, 294, 305, 305, 334, 369, 458, 470, 662, 662, 717, 717, 745, 745, 749, 751, 752, 754, 768, 768, 771, 771, 1522, 1525, 1543, 1543, 1875, 1875, 1892, 1894], "frequencies_at_zone_boundary_cm-1": {"Z": [20, 20, 33, 33, 41, 41, 60, 60, 62, 64, 65, 65, 65, 69, 69, 75, 80, 80, 81, 88, 88, 103, 105, 108, 299, 299, 315, 315, 329, 330, 586, 608, 668, 668, 739, 739, 747, 747, 749, 749, 749, 750, 753, 754, 767, 771, 1521, 1521, 1536, 1596, 1878, 1878, 1892, 1893], "X": [29, 29, 36, 36, 42, 42, 47, 47, 49, 49, 61, 61, 75, 75, 80, 80, 83, 83, 91, 91, 96, 96, 105, 105, 294, 294, 300, 300, 345, 345, 468, 468, 696, 696, 724, 724, 750, 750, 750, 750, 753, 753, 768, 768, 769, 769, 1524, 1524, 1561, 1561, 1875, 1875, 1893, 1893], "R": [30, 30, 36, 36, 48, 48, 58, 58, 58, 58, 66, 66, 72, 72, 77, 77, 79, 79, 87, 87, 89, 89, 104, 104, 300, 300, 322, 322, 331, 331, 576, 576, 707, 707, 711, 711, 740, 740, 750, 750, 750, 750, 756, 756, 768, 768, 1523, 1523, 1558, 1558, 1878, 1878, 1892, 1892], "M": [31, 31, 32, 32, 42, 42, 44, 44, 54, 54, 71, 71, 73, 73, 77, 77, 86, 86, 88, 88, 90, 90, 110, 110, 294, 294, 295, 295, 330, 330, 472, 472, 668, 668, 744, 744, 750, 750, 753, 753, 757, 757, 762, 762, 782, 782, 1524, 1524, 1553, 1553, 1875, 1875, 1893, 1893], "A": [36, 36, 42, 42, 49, 49, 55, 55, 64, 64, 65, 65, 66, 66, 70, 70, 85, 85, 87, 87, 95, 95, 98, 98, 298, 298, 333, 333, 335, 335, 561, 561, 668, 668, 732, 732, 740, 740, 751, 751, 752, 752, 763, 763, 767, 767, 1523, 1523, 1554, 1554, 1878, 1878, 1892, 1892]}, "dispersion_cm-1": {"(ζ, 0, 0)": {"ζ = 0": [0, 0, 0, 40, 43, 44, 47, 49, 52, 52, 68, 68, 72, 72, 73, 76, 81, 86, 86, 95, 96, 99, 101, 112, 294, 294, 305, 305, 334, 369, 458, 470, 662, 702, 717, 736, 745, 749, 751, 752, 754, 762, 768, 768, 771, 772, 1522, 1525, 1543, 1578, 1875, 1875, 1892, 1894], "ζ = 1/4*": [14, 20, 28, 41, 42, 43, 46, 48, 48, 51, 63, 67, 72, 74, 76, 80, 83, 88, 89, 90, 94, 99, 101, 110, 294, 295, 302, 303, 336, 361, 462, 470, 674, 703, 719, 732, 746, 749, 751, 752, 754, 758, 768, 768, 770, 770, 1523, 1525, 1549, 1573, 1875, 1875, 1892, 1893], "ζ = 1/2": [29, 29, 36, 36, 42, 42, 47, 47, 49, 49, 61, 61, 75, 75, 80, 80, 83, 83, 91, 91, 96, 96, 105, 105, 294, 294, 300, 300, 345, 345, 468, 468, 696, 696, 724, 724, 750, 750, 750, 750, 753, 753, 768, 768, 769, 769, 1524, 1524, 1561, 1561, 1875, 1875, 1893, 1893]}, "(ζ, ζ, 0)": {"ζ = 0": [0, 0, 0, 40, 43, 44, 47, 49, 52, 52, 68, 68, 72, 72, 73, 76, 81, 86, 86, 95, 96, 99, 101, 112, 294, 294, 305, 305, 334, 369, 458, 470, 662, 702, 717, 736, 745, 749, 751, 752, 754, 762, 768, 768, 771, 772, 1522, 1525, 1543, 1578, 1875, 1875, 1892, 1894], "ζ = 1/4*": [19, 21, 38, 41, 42, 42, 45, 47, 49, 50, 62, 66, 74, 76, 77, 78, 79, 88, 90, 93, 94, 96, 103, 109, 294, 294, 300, 300, 333, 352, 465, 471, 665, 695, 728, 744, 745, 749, 750, 752, 754, 762, 762, 767, 772, 775, 1523, 1524, 1549, 1568, 1875, 1875, 1893, 1894], "ζ = 1/2": [31, 31, 32, 32, 42, 42, 44, 44, 54, 54, 71, 71, 73, 73, 77, 77, 86, 86, 88, 88, 90, 90, 110, 110, 294, 294, 295, 295, 330, 330, 472, 472, 668, 668, 744, 744, 750, 750, 753, 753, 757, 757, 762, 762, 782, 782, 1524, 1524, 1553, 1553, 1875, 1875, 1893, 1893]}, "(0, 0, ζ)": {"ζ = 0": [0, 0, 0, 40, 40, 44, 44, 47, 52, 52, 68, 68, 68, 72, 73, 79, 81, 81, 86, 96, 96, 99, 101, 115, 294, 294, 305, 305, 334, 369, 470, 560, 662, 662, 717, 717, 745, 745, 749, 751, 752, 755, 768, 768, 771, 771, 1525, 1543, 1543, 1594, 1875, 1875, 1892, 1894], "ζ = 1/4*": [19, 19, 30, 30, 42, 42, 42, 54, 61, 61, 65, 67, 67, 68, 74, 79, 79, 80, 84, 92, 92, 101, 103, 112, 297, 297, 310, 310, 332, 343, 536, 585, 665, 665, 727, 727, 744, 744, 749, 751, 752, 754, 764, 764, 767, 770, 1530, 1532, 1532, 1595, 1877, 1877, 1893, 1893], "ζ = 1/2": [20, 20, 33, 33, 41, 41, 60, 60, 62, 64, 65, 65, 65, 69, 69, 75, 80, 80, 81, 88, 88, 103, 105, 108, 299, 299, 315, 315, 329, 330, 586, 608, 668, 668, 739, 739, 747, 747, 749, 749, 749, 750, 753, 754, 767, 771, 1521, 1521, 1536, 1596, 1878, 1878, 1892, 1893]}}, "density_of_states": {"bin_width_cm-1": 100, "percent_of_modes": [41, 4, 4, 7, 1, 2, 3, 23, 0, 0, 0, 0, 0, 0, 0, 7, 0, 0, 7]}, "mean_frequency_cm-1": 530, "mean_frequency_by_element_cm-1": {"Rb": 65, "Pd": 103, "H": 894}, "debye_temperature_of_the_mean_frequency_K": 1017, "widest_gap_cm-1": 739, "branch_groups": [{"branches": 24, "range_cm-1": [0, 115], "kinetic_energy_percent": {"Rb": 75, "Pd": 24}}, {"branches": 6, "range_cm-1": [294, 369], "kinetic_energy_percent": {"H": 99}}, {"branches": 2, "range_cm-1": [458, 608], "kinetic_energy_percent": {"H": 100}}, {"branches": 14, "range_cm-1": [662, 782], "kinetic_energy_percent": {"H": 99}}, {"branches": 4, "range_cm-1": [1521, 1596], "kinetic_energy_percent": {"H": 98}}, {"branches": 2, "range_cm-1": [1875, 1879], "kinetic_energy_percent": {"H": 100}}, {"branches": 2, "range_cm-1": [1892, 1894], "kinetic_energy_percent": {"H": 100}}], "zero_point_energy_meV_per_atom": 98.6, "vibrational_free_energy_meV_per_atom": {"50 K": 97, "100 K": 92, "200 K": 74, "298 K": 49, "600 K": -60, "1000 K": -252}, "vibrational_entropy_J_per_K_mol_atoms": {"50 K": 6.4, "100 K": 13.1, "200 K": 21.6, "298 K": 27.6, "600 K": 40.6, "1000 K": 51.7}, "isochoric_heat_capacity_J_per_K_mol_atoms": {"50 K": 8.2, "100 K": 10.9, "200 K": 13.9, "298 K": 16.4, "600 K": 20.6, "1000 K": 22.8}, "isochoric_specific_heat_at_298_K_J_per_g_K": 0.4, "mean_on_site_force_constant_N_per_m": {"Rb": 27, "Pd": 282, "H": 64}, "rms_displacement_along_one_axis_at_298_K_Å": {"Rb": 0.191, "Pd": 0.145, "H": 0.239}, "rms_displacement_along_one_axis_at_0_K_Å": {"Rb": 0.061, "Pd": 0.049, "H": 0.168}, "rms_displacement_by_axis_at_298_K_Å": {"Rb": {"c": 0.19, "perpendicular to c": 0.191}, "Pd": {"c": 0.137, "perpendicular to c": 0.148}, "H": {"c": 0.214, "perpendicular to c": 0.251}}}, "ground_state": {"method": "r²SCAN", "program": "dft", "energy_above_hull_meV_per_atom": 0, "magnetic_order": "none"}, "notes_on_the_results": {"notes": ["The optical frequencies at Γ are without the shift of the longitudinal modes, which takes none above the highest.", "The zone's boundary is listed only where a wave doubles the cell. The softest mode there has 88% of its kinetic energy on Rb and 11% on Pd. Rb moves furthest."]}, "run_times": {"this_property": ["r²SCAN single point (18 atoms, 64 k-points): 18 s on 4 vCPUs (AMD EPYC).", "r²SCAN single point, 42 runs: from 8 s (18 atoms, 64 k-points) to 27 s (36 atoms, 32 k-points) on 16 vCPUs (AMD EPYC), summing to 12 min.", "r²SCAN DFPT permittivity and Born charges with their ground state (18 atoms, 36 k-points, further k-points of its own for the field's response): 11 s on 16 vCPUs (AMD EPYC).", "phonopy, phonon spectrum and thermal properties from given force constants (18 atoms): 4 s on 4 vCPUs (Intel Xeon).", "phonopy, phonon density of states from given force constants (18 atoms): 2 s on 4 vCPUs (Intel Xeon).", "phonopy, phonon dispersion from given force constants (18 atoms): 1 s on 4 vCPUs (Intel Xeon).", "Together these used 3.4 vCPU-hours."]}}